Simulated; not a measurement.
{"series": "Fluorite oxides with 4 La on cation sites and 2 anion vacancies, in a cell of 32 formula units, as a (111) film at 0% strain", "what_changes": "the host", "about": "These values are gathered from the members' own records, and the series may have further members that aren't given here. A pair of members is compared in the methods that have both. The methods disagree on it if two put it in opposite orders, each by more than any stated margin, and it's otherwise too close to tell if one is within that margin. Signs are counted likewise. A percentage is null where the mean size is within the margin. Agreement between methods doesn't show that they're right.", "quantities": [{"quantity": "the monoclinic (P2₁/c) phase's energy over that of the polar phase in the film's named orientation, in meV per formula unit"}, {"quantity": "the tetragonal (P4₂/nmc) phase's energy over that of the polar phase in the film's named orientation, in meV per formula unit"}, {"quantity": "the best-oriented polar phase's energy over that of the polar phase in the film's named orientation, in meV per formula unit"}, {"quantity": "the polar phase's gap, in eV", "methods_and_checks": ["DFT, from structures that the learned potential PET-MAD proposed. Each semilocal functional has its own relaxations, and any other method is a single point on those of r²SCAN+rVV10. A film is a bulk cell, strained from its own composition's stress-free polar phase. The gap counts a defect's level. The nearest checks against measurements follow. The HSE06 gap, against a film of Hf0.5Zr0.5O2: 6% too high on 1 value (mark 10%). This met our marks."], "members": [{"member": "Hf0.5Zr0.5O2", "r²SCAN+rVV10": 4.24, "r²SCAN": 4.22, "PBEsol": 3.69, "LDA": 3.64, "HSE06": 5.35}, {"member": "HfO2", "r²SCAN+rVV10": 4.49, "r²SCAN": 4.52, "PBEsol": 3.97, "LDA": 3.91, "HSE06": 5.64}, {"member": "ZrO2", "note": "The polar phase isn't kept in LDA. Its own record lists a doubt. The cell that is listed as the polar phase is strongly distorted, and lies 39% of the way to the tetragonal phase.", "r²SCAN+rVV10": 4.04, "r²SCAN": 4.09, "PBEsol": 3.57, "HSE06": 5.16}], "agreement": {"margin": 0.03, "all methods": {"on_each_member's_sign": {"agree": 3, "disagree": 0}, "on_each_pair's_order": {"agree": 3, "disagree": 0}}, "r²SCAN against r²SCAN+rVV10": {"on_each_member's_sign": {"agree": 3, "disagree": 0}, "on_each_pair's_order": {"agree": 3, "disagree": 0}, "mean_difference": 0.02, "mean_absolute_difference_as_percent_of_the_mean_size": 0.8, "mean_absolute_difference_in_changes_between_members_as_percent_of_their_mean_size": 15.6}, "PBEsol against r²SCAN+rVV10": {"on_each_member's_sign": {"agree": 3, "disagree": 0}, "on_each_pair's_order": {"agree": 3, "disagree": 0}, "mean_difference": -0.513, "mean_absolute_difference_as_percent_of_the_mean_size": 12.1, "mean_absolute_difference_in_changes_between_members_as_percent_of_their_mean_size": 17.8}, "HSE06 against r²SCAN+rVV10": {"on_each_member's_sign": {"agree": 3, "disagree": 0}, "on_each_pair's_order": {"agree": 3, "disagree": 0}, "mean_difference": 1.13, "mean_absolute_difference_as_percent_of_the_mean_size": 26.5, "mean_absolute_difference_in_changes_between_members_as_percent_of_their_mean_size": 8.9}, "LDA against r²SCAN+rVV10": {"on_each_member's_sign": {"agree": 2, "disagree": 0}, "on_each_pair's_order": {"agree": 1, "disagree": 0}, "mean_difference": -0.59, "mean_absolute_difference_as_percent_of_the_mean_size": 13.5, "mean_absolute_difference_in_changes_between_members_as_percent_of_their_mean_size": 8.0}}}, {"quantity": "the barrier to uniform reversal across the cation planes, in meV per formula unit"}, {"quantity": "the barrier on the lowest free path found, in meV per formula unit"}, {"quantity": "the polarisation that reverses across the cation planes, in μC/cm²", "methods_and_checks": ["DFT, from structures that the learned potential PET-MAD proposed. Each semilocal functional has its own relaxations, and any other method is a single point on those of r²SCAN+rVV10. A film is a bulk cell, strained from its own composition's stress-free polar phase. The nearest checks against measurements follow, for r²SCAN+rVV10. The polarisation by the tetragonal route, against spontaneous ones inferred from Y-doped HfO2 films: 12% off on 3 values (mark 20%). This met our marks. That polarisation, against √3 times the remanent one of (111) HfO2 films with Ce, Y or Zr: 2.1 times as large on 5 values (mark 20%); the changes are 46% off; 2 of 2 go the right way. This missed our marks. A remanent value counts only the part of a film that is polar and switches."], "members": [{"member": "Hf0.5Zr0.5O2", "note": "Its own record lists a doubt. On the route across the cation planes, in r²SCAN+rVV10, r²SCAN, PBEsol and LDA, an atom ends on another site than its own, as when it fills a vacancy. That hop is part of the route's energies and of the charge that it moves.", "r²SCAN+rVV10": 72.6, "r²SCAN": 73.6, "PBEsol": 73.7, "LDA": 75.2}, {"member": "HfO2", "note": "Its own record lists a doubt. On the route across the cation planes, in r²SCAN+rVV10, r²SCAN, PBEsol and LDA, an atom ends on another site than its own, as when it fills a vacancy. That hop is part of the route's energies and of the charge that it moves.", "r²SCAN+rVV10": 73.9, "r²SCAN": 74.6, "PBEsol": 74.3, "LDA": 75.0}, {"member": "ZrO2", "note": "No value, as the reversed state relaxed to a structure nearer to the tetragonal phase."}], "agreement": {"margin": 0.3, "all methods": {"on_each_member's_sign": {"agree": 2, "disagree": 0}, "on_each_pair's_order": {"agree": 0, "disagree": 0, "too_close_to_tell": 1}}, "r²SCAN against r²SCAN+rVV10": {"on_each_member's_sign": {"agree": 2, "disagree": 0}, "on_each_pair's_order": {"agree": 1, "disagree": 0}, "mean_difference": 0.85, "mean_absolute_difference_as_percent_of_the_mean_size": 1.2, "mean_absolute_difference_in_changes_between_members_as_percent_of_their_mean_size": 23.1}, "PBEsol against r²SCAN+rVV10": {"on_each_member's_sign": {"agree": 2, "disagree": 0}, "on_each_pair's_order": {"agree": 1, "disagree": 0}, "mean_difference": 0.75, "mean_absolute_difference_as_percent_of_the_mean_size": 1.0, "mean_absolute_difference_in_changes_between_members_as_percent_of_their_mean_size": 53.8}, "LDA against r²SCAN+rVV10": {"on_each_member's_sign": {"agree": 2, "disagree": 0}, "on_each_pair's_order": {"agree": 0, "disagree": 0, "too_close_to_tell": 1}, "mean_difference": 1.85, "mean_absolute_difference_as_percent_of_the_mean_size": 2.5, "mean_absolute_difference_in_changes_between_members_as_percent_of_their_mean_size": 115.4}}}]}